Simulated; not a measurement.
{"formula": "Rb2OsBr6", "space_group": "I4/mmm", "property": "effective masses", "method": {"name": "r²SCAN+rVV10 without spin–orbit coupling or phonons, as the bare bands' conductivity masses, averaged over each edge's carriers at 300 K", "program": "The DFT code and BoltzTraP2 26.3.1"}, "notes": ["A carrier's mass is the harmonic mean over directions.", "The distance to the next band is the least at one k-point, among the states within 0.1 eV of the edge.", "The moments are held in their order, which a real crystal may have lost at 300 K. Another order, even of nearly the same energy, can halve or double a heavy mass.", "Values are capped at 50 mₑ. A heavier mass is only rough, and the interpolation's noise can make it far too light.", "The remaining notes are on the crystal's structure and ground state.", "The ground state's two gaps alone don't show whether spin–orbit coupling has inverted the bands.", "Without a U, the gap in r²SCAN+rVV10 of a compound with moments on an open d shell can be several times too narrow.", "With spin–orbit coupling a gap in r²SCAN+rVV10 is usually too narrow, unless the bands are inverted, so it needn't be nearer the real one than the gap without.", "The magnetic orders were compared without spin–orbit coupling, which is strong on Os, and can change which is lowest.", "r²SCAN+rVV10 can choose the wrong magnetic order, or give one to a crystal that really has none."], "caution": "Some of these results are doubtful; see the notes after them.", "values": {"electron_mass_mₑ": 6.4, "electron_masses_by_direction_mₑ": {"in the ab plane": 8.6, "along c": 4.2}, "electron_density_of_states_mass_mₑ": 7.4, "effective_density_of_conduction_states_at_300_K_per_cm3": 5.1e+20, "distance_to_the_next_conduction_band_of_its_spin_eV": 0.0, "hole_mass_mₑ": 2.1, "hole_masses_by_direction_mₑ": {"in the ab plane": 1.4, "along c": "over 50"}, "hole_density_of_states_mass_mₑ": 3.2, "effective_density_of_valence_states_at_300_K_per_cm3": 1.5e+20, "distance_to_the_next_valence_band_of_its_spin_eV": 0.44}, "structure": {"cell": {"a": 7.491, "c": 9.884}, "sites": [["Rb", "4d", 0, 0.5, 0.25], ["Os", "2a", 0, 0, 0], ["Br", "4e", 0, 0, 0.249], ["Br", "8h", 0.2368, 0.2368, 0]], "relaxed_in": "r²SCAN+rVV10", "starting_structure": "a calculated one, made by putting other elements into a structure from the Materials Project or the Crystallography Open Database and relaxing it with the learned potential PET-OMat"}, "ground_state": {"method": "r²SCAN+rVV10", "program": "dft", "energy_above_hull_meV_per_atom": 0, "magnetic_order": "antiferromagnetic"}, "notes_on_the_results": {"notes": ["Spin–orbit coupling, which is left out, takes much of r²SCAN+rVV10's gap, so the real masses may be far from these, and even several times lighter.", "Holes: 1.42 mₑ in the ab plane and 10000 along c, with a harmonic mean of 2.12. Their density-of-states mass, with all bands and valleys, is 3.22 mₑ. At the edge's own wavevector, the next band of its spin lies 0.44 eV lower. Among the states within 0.1 eV of the edge, that vertical distance is no smaller.", "The gap of these bands, 0.28 eV, is well under HSE06's, 1.38, so their edges may be other states than the real ones, or have other shapes.", "The magnetic cell is twice as large as the crystal's primitive cell. That folds the bands, so the next band can be the same one, brought from another wavevector.", "The remaining notes are on the crystal's structure and ground state.", "The crystal's relaxation began in space group Fm-3m with 9 atoms in the primitive cell, and didn't keep that symmetry.", "By the formula's charges, its Os has four 5d electrons, and in an octahedron spin–orbit coupling usually leaves such an ion with no moment (J = 0). So the real crystal may well have no moments on Os, and no order of them. In our tests K₂OsBr₆ and Ba₂YIrO₆ kept their moments even with the coupling, though both are really non-magnetic (Warzanowski et al., doi:10.1103/PhysRevB.108.125120, 2023; and Hammerath et al., arXiv:1707.06027, 2017)."], "on_the_method": {"known_error": "We have no test on magnets or on bands as narrow as its electrons', whose masses depend strongly on the functional, and whose real carriers often hop as small polarons."}}, "run_times": {"this_property": ["r²SCAN+rVV10 single point with band energies, 5 runs (18 atoms, 128 k-points, spin-polarised): from 16 s (bands at 52 k-points) to 70 s (bands at 320 k-points) on 16 vCPUs, summing to 3.6 min.", "BoltzTraP2, band interpolation and Boltzmann transport (18 atoms, 8 bands, 140 irreducible k-points): 4 s on 4 vCPUs (AMD EPYC).", "Together these used 58 vCPU-minutes."]}}